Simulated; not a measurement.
{"step": "Ir(CH2CHCH2)(CO)* → Ir(CO)* + CH2CHCH2*", "face": "IrSi(011)", "about": "Part of a network of reactions for the thermal atomic layer deposition of IrSi on itself. The slab was cut from the crystal at rev-vdW-DF2's lattice (a = 5.556, b = 3.295, c = 6.265 Å), and is 7.4 Å thick, with its lowest 50% of atoms held and Si outermost. In rev-vdW-DF2 it had the lowest surface energy, by only 1 to 3%, of 38 endings of 9 low-index faces that aren't polar, each in its smallest cell, at chemical potentials midway between those of the film's equilibria with its two neighbouring solids. In rev-vdW-DF2's tests of this slab with Cl, CO and an adatom, a finer k-mesh than the energies' moved an energy of adsorption by up to 0.03 eV (1.6%), and more held layers by 0.07 eV (4.1%), where the percentages are of those energies' mean size.", "method": "Plane-wave PAW DFT in our DFT code. rev-vdW-DF2 made the structures and vibrations, from starts that learned potentials proposed, and r²SCAN+rVV10, optB88-vdW and RPBE are single points on those structures. optB88-vdW is close kin to rev-vdW-DF2, so their agreement shows little, and RPBE has no dispersion, so it binds large fragments too weakly. A star marks what is adsorbed. Each fragment is alone in its cell on a clean face, where a film that grows is crowded and rough. Energies are electronic, with no zero-point energy unless they say so. The slab is Ir48Si48, with its lowest 48 atoms held, in a cell of 1.57 nm² by 25 Å, with a dipole correction. Its k-mesh is 2×2 shifted for structures and 2×2 shifted for energies, which are extrapolated from a Gaussian smearing of 0.2 eV. Each energy had a search for lower electronic states. rev-vdW-DF2's also tested for a magnet, and the other methods have spin only where it found one. Wavenumbers are with the slab held still, so by the reduced mass the stretch of a bond to one of its atoms is too low, by up to about half where that atom is much the lighter. Reactants and products are each at their lowest found, and apart, from runs that aren't among those timed here. Atoms count as bonded within 1.22 times the sum of their covalent radii plus 0.1 Å, and hollows of different stacking aren't told apart.", "search": "The learned potential PET-MAD began 32 scans, and refined the lowest, which it also tried at 24 other places. Another learned potential climbed from 32 copies of the lowest tops. DFT tried 2 of the lowest paths, and a lower one may exist. Moves between sites and conformers are taken to be faster than the step. One calculator jumped between all these structures, which is the likely cause of any warning on its trajectory's energy.", "known_errors": ["Against 15 barriers of small molecules on Ru, Rh, Ir and NiAl, derived from measurements (three are those of functionals that match molecular beams, one of them RPBE), the mean absolute error was 0.41 eV (46% of the mean size) in rev-vdW-DF2, 0.50 (55%) in r²SCAN+rVV10, 0.35 (39%) in optB88-vdW and 0.16 (18%) in RPBE. On average rev-vdW-DF2 put the 7 from the gas 0.56 eV (77%) too low, the 5 splittings on the surface 0.29 eV (31%) too low and the 3 recombinations 0.28 eV (22%) too high. In rev-vdW-DF2, 29 differences between them of over 0.2 eV (0.87 on average) were 58% off, and 86% had the right sign. So rev-vdW-DF2 missed our pass mark (0.2 eV and 25%, with differences under 50% off and 85% right in sign). RPBE met it. Trends between faces are barely tested. No measured case had a halogen, a precursor or a large ligand, or was on Mo or a silicide.", "In all 26 whole reactions that were checked against tabulated enthalpies (of metal halides, carbonyls and RuO₄), all four methods put the way from the gaseous precursor to the film too far uphill, by a mean 1.6 to 1.9 eV a molecule (47% to 57% of the mean size). Their spread doesn't show this error, and how it's shared among the steps is unknown.", "A random 162 steps were searched again on PET-MAD alone, about three times as hard and from another seed. In rev-vdW-DF2 its top was over 0.1 eV lower (about 14% of a typical barrier) in 24, and that much higher in 11. Only 10 of the lower ones were converged saddles that lead to the products, and those were at most 0.5 eV lower.", "As a test of the program alone, VASP made r²SCAN+rVV10 single points on the same structures for 1099 steps of smaller fragments without spin. Its barriers differed from our DFT code's by a mean 0.004 eV (0.6% of their mean size), and by at most 0.03."], "outcome": "The top is a saddle that was converged on DFT's forces, with a negative curvature along its mode. DFT relaxations from its two sides gave the structures before and after it. Those could stop at 0.05 eV/Å, so either may be a shelf and no true minimum.", "top_above_the_reactants_eV": {"rev-vdW-DF2": 0.45, "r²SCAN+rVV10": 0.51, "optB88-vdW": 0.38, "RPBE": 0.34, "range": "0.17 eV, 40% of their mean size (0.13 eV without RPBE)"}, "reaction_energy_eV": {"rev-vdW-DF2": -0.06, "r²SCAN+rVV10": -0.11, "optB88-vdW": -0.02, "RPBE": -0.05, "range": "0.09 eV, of values near zero (0.09 eV without RPBE)", "signs": "too near zero to tell"}, "rates": {"about": "By transition-state theory, at kT/h over the highest in free energy of the top and the two sides, with no tunnelling, diffusion or count of equivalent paths. Where two fragments meet, a constant is per site, and is to be multiplied by both coverages. The adsorbate's atoms vibrate harmonically on a rigid slab, with imaginary modes and those under 50 cm⁻¹ raised to that, which understates the entropy of what is loosely bound.", "°C": [200, 300, 400], "forward": {"rev-vdW-DF2_zero_point_change_to_the_top_eV": -0.01, "rev-vdW-DF2_prefactor_over_the_top_at_300_°C_per_s": "5.0e+12", "log10_rate_constant_per_s": {"rev-vdW-DF2": [8.0, 8.8, 9.4], "r²SCAN+rVV10": [7.3, 8.3, 9.0], "optB88-vdW": [8.8, 9.5, 10.0], "RPBE": [9.2, 9.8, 10.3], "range": [1.9, 1.5, 1.3], "range_without_RPBE": [1.5, 1.2, 1.0]}}, "backward": {"rev-vdW-DF2_zero_point_change_to_the_top_eV": 0.0, "rev-vdW-DF2_prefactor_over_the_top_at_300_°C_per_s": "1.6e+13", "log10_rate_constant_per_s": {"rev-vdW-DF2": [7.7, 8.7, 9.4], "r²SCAN+rVV10": [6.5, 7.7, 8.6], "optB88-vdW": [8.9, 9.7, 10.3], "RPBE": [9.0, 9.8, 10.3], "range": [2.5, 2.1, 1.7], "range_without_RPBE": [2.4, 2.0, 1.7]}}}, "in_rev-vdW-DF2": {"apart": {"Ir(CH2CHCH2)(CO)*": "Ir to 4 Ir and 2 Si; C to 1 Si", "Ir(CO)*": "Ir to 4 Ir and 2 Si", "CH2CHCH2*": "C to 1 Si (×2); C to 1 Ir"}, "along_the_path": {"before": {"eV_against_the_top_on_the_structures_mesh": -0.33, "parting_Ir1–C7_Å": 2.23, "bonded": "Ir to 3 Ir and 2 Si; C to 1 Si"}, "top": {"eV_against_the_top_on_the_structures_mesh": 0.0, "parting_Ir1–C7_Å": 3.05, "bonded": "Ir to 4 Ir and 2 Si; C to 1 Si"}, "after": {"eV_against_the_top_on_the_structures_mesh": -0.54, "parting_Ir1–C7_Å": 4.62, "bonded": "Ir to 4 Ir and 2 Si; C to 1 Si (×2); C to 1 Ir"}}, "at_the_top": {"bonds_to_the_slab_Å": {"Ir1–Si(s)": [2.29, 2.56], "Ir1–Ir(s)": [2.75, 2.76, 2.87, 2.94], "C2–Si(s)": [1.94]}, "own_bonds_Å": {"C2–C5": 1.48, "C5–C7": 1.35, "Ir1–C10": 1.85, "C10–O11": 1.16}, "bader_charge_e": -1.09, "bader_charges_e": {"Ir1": -0.36, "C2": -0.59, "C5": -0.02, "C7": -0.07, "C10": 0.92, "O11": -1.12}, "work_function_eV": {"clean": 4.95, "with_it": 4.85}, "d_band_centre_of_the_bonded_atoms_when_clean_eV": -2.11, "largest_move_of_a_slab_atom_Å": 0.34, "wavenumbers_cm-1": "56i 56 67 97 104 123 135 141 155 284 366 444 470 505 520 679 740 885 918 972 1009 1068 1170 1278 1373 1411 1575 1958 2935 2996 3030 3057 3143", "structure_Å": "Ir1 0.00 0.00 0.92; C2 -3.17 1.90 2.21; H3 -4.21 2.18 2.43; H4 -2.49 2.67 2.60; C5 -2.84 0.54 2.71; H6 -3.55 -0.25 2.44; C7 -1.74 0.19 3.41; H8 -1.05 0.94 3.80; H9 -1.59 -0.84 3.74; C10 0.71 1.25 2.08; O11 1.23 2.01 2.79; Si(s) -0.13 -0.05 -1.64; Ir(s) 1.90 1.10 -0.93; Ir(s) -2.39 -0.31 -0.78; Ir(s) -0.38 -2.27 -0.61; Ir(s) -0.71 2.19 -0.58; Si(s) 1.81 -1.24 0.26; Si(s) -3.02 1.89 0.27"}}, "run_times": ["a search for a fragment's poses with the learned potential PET-MAD (107 atoms): 787 s on 16 vCPUs (AMD EPYC).", "a search for a step's saddles with the learned potential PET-MAD (107 atoms): 1,352 s on 16 vCPUs (AMD EPYC).", "rev-vdW-DF2 search for a saddle and its ends in our DFT code, with the learned potential PET-MAD choosing the steps, 2 runs (107 atoms): 1,015 to 2,675 s each on 16 vCPUs (AMD EPYC, Intel Xeon).", "rev-vdW-DF2 relaxation of a slab in our DFT code (96 atoms): 55 s on 16 vCPUs (AMD EPYC).", "rev-vdW-DF2 single point on a slab in our DFT code, with a search for lower electronic states, 3 runs (96 to 107 atoms): 29 to 757 s each on 16 vCPUs (AMD EPYC, Intel Xeon).", "r²SCAN+rVV10 single point on a slab in our DFT code, with a search for lower electronic states, 2 runs (96 to 107 atoms): 116 to 146 s each on 16 vCPUs (AMD EPYC).", "optB88-vdW single point on a slab in our DFT code, with a search for lower electronic states, 2 runs (96 to 107 atoms): 31 to 44 s each on 16 vCPUs (AMD EPYC).", "RPBE single point on a slab in our DFT code, with a search for lower electronic states, 2 runs (96 to 107 atoms): 21 to 65 s each on 16 vCPUs (AMD EPYC, Intel Xeon).", "searches for saddles and their ends with a learned potential, and not DFT (107 atoms): 12 s on one shared H100.", "rev-vdW-DF2 force constants of an adsorbate by finite differences in our DFT code, 2 runs (107 atoms): 1,051 to 2,174 s each on 16 vCPUs (Intel Xeon)."]}